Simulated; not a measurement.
{"formula": "CsMgCrCl6", "space_group": "P312", "property": "refractive index and optical absorption", "method": {"name": "r²SCAN+U+rVV10 by independent particles, moved to HSE06's gap, without excitons, local fields, phonons or spin–orbit coupling", "program": "dft", "known_error": "We have no test on magnets, and in our tests on 54 other crystals with direct gaps over 1.2 eV, it missed the refractive index measured below the gap by 3% on average."}, "notes": ["In a magnet one shift for all transitions is crude, and those within an ion's own shell, which colour many such crystals, are missing.", "The onsets share the error of HSE06's gap. In our tests on 44 magnetic insulators of 3d metals, HSE06 missed the measured gap, mostly an edge of absorption, by 0.7 eV on average, and was usually too wide.", "Coordinates of k are in the reciprocal axes of the conventional cell.", "The remaining notes are on the crystal's structure and ground state.", "In our tests on five chlorides and bromides, the gap in r²SCAN with a U was up to 1.5 eV too narrow.", "r²SCAN+U+rVV10 can choose the wrong magnetic order, or give one to a crystal that really has none."], "caution": "The crystal's structure or ground state is in some doubt; see the notes after the results.", "structure": {"cell": {"a": 6.27, "c": 7.805}, "sites": [["Cs", "1a", 0, 0, 0], ["Mg", "1d", "1/3", "2/3", 0.5], ["Cr", "1f", "2/3", "1/3", 0.5], ["Cl", "6l", 0.3721, 0.0153, 0.3246]], "relaxed_in": "r²SCAN+U+rVV10 (U = 1 eV on Cr)", "starting_structure": "a calculated one from the Alexandria database"}, "values": {"refractive_index_at_long_wavelengths": 1.69, "electronic_permittivity": 2.85, "refractive_index_at_589_nm": 1.72, "birefringence_at_long_wavelengths": 0.006, "birefringence_at_589_nm": 0.009, "abbe_number": 29, "onset_of_direct_absorption_at_1_per_μm_eV": 4.21, "onset_above_band_gap_eV": 0.03, "onset_of_direct_absorption_at_10_per_μm_eV": 4.34, "direct_absorption_at_589_nm_per_μm": 0, "efficiency_of_an_ideal_solar_cell_0.5_μm_thick_by_direct_absorption_percent": 0.0}, "ground_state": {"method": "r²SCAN+U+rVV10", "program": "dft", "energy_above_hull_meV_per_atom": 37, "magnetic_order": "ferromagnetic", "kind_of_order_is_decided_in_this_method": false}, "notes_on_the_results": {"notes": ["Every transition is moved up by 1.23 eV, which makes the least direct gap 4.18 eV, as in HSE06. That is also its band gap.", "The transition across r²SCAN+U+rVV10's least direct gap, at a point near k = (0.33, 0.33, 0.08), is weak: its Kane energy 2|p|²/m is 0.05 eV, as a mean over polarisations (0.00 across c and 0.16 along c). The first transition at that point whose mean Kane energy is 1 eV or more lies 2.26 eV higher.", "The polarisations' onsets lie close together: their spread, from where one reaches 1 per μm to where all do, is 0.06 eV.", "Up to 11 eV, the mean ε₂, smoothed by 0.1 eV, has 5 peaks, of which the lowest in energy and the most prominent are 0.65 at 4.4 eV, 1.9 at 5.3 eV, 3.8 at 6.6 eV and 1.2 at 8.6 eV.", "The remaining notes are on the crystal's structure and ground state.", "The magnetic order is undecided, since the lowest states are too close to rank with confidence."]}, "run_times": {"this_property": ["HSE06 single point with band energies (9 atoms, 24 k-points, bands at 4 k-points, spin-polarised): 25 s on 16 vCPUs (AMD EPYC).", "r²SCAN+U+rVV10 single point with independent-particle optics (9 atoms, 192 k-points, 92 bands, k·p interpolation between the k-points, spin-polarised): 47 s on 16 vCPUs (Intel Xeon).", "r²SCAN+U+rVV10 single point with independent-particle optics (9 atoms, 192 k-points, 1 k-point for the optics, 26 empty bands, spin-polarised): 34 s on 16 vCPUs (Intel Xeon).", "Together these used 28 vCPU-minutes."]}}